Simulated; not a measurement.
{"formula": "V12Ge3Sb", "space_group": "Pmmm", "property": "plasma frequency and Fermi velocity", "method": {"name": "r²SCAN", "program": "The DFT code and BoltzTraP2 26.3.1", "known_error": "In our tests on 28 metals, its plasma frequencies missed the measured ones by 13% in the median and were mostly too high, most of all in the magnets Fe and FeSn, at 1.7 and 2.6 times the measured."}, "notes": ["BoltzTraP2 interpolated the bands from 1100 irreducible k-points. The sums over the Fermi surface are at 300 K, without spin–orbit coupling. The plasma frequency is Drude's, unscreened. All electrons are taken to have one mean free path λ, which isn't calculated. Correlations that make electrons heavier are left out.", "These are the figures of the magnetic order that is given, and can change much with that order."], "caution": "The crystal's structure or ground state is in some doubt; see the notes after the results.", "values": {"plasma_frequency_eV": 2.66, "rms_fermi_velocity_1e5_m_per_s": 1.74, "resistivity_times_mean_free_path_1e-16_ohm_m2": 13.7, "lowest_plasma_frequency_eV": 2.59, "highest_plasma_frequency_eV": 2.72, "resistivity_times_mean_free_path_along_best_axis_1e-16_ohm_m2": 13.1, "resistivity_times_mean_free_path_along_worst_axis_1e-16_ohm_m2": 14.2, "spin_polarisation_of_current_percent": 0}, "structure": {"cell": {"a": 4.779, "b": 4.799, "c": 9.531}, "sites": [["V", "2i", 0.2553, 0, 0], ["V", "2j", 0.2405, 0, 0.5], ["V", "2r", 0, 0.5, 0.1242], ["V", "2r", 0, 0.5, 0.3675], ["V", "4v", 0.5, 0.2451, 0.2428], ["Ge", "1f", 0.5, 0.5, 0], ["Ge", "2q", 0, 0, 0.249], ["Sb", "1h", 0.5, 0.5, 0.5]], "relaxed_in": "r²SCAN", "starting_structure": "a calculated one from the Alexandria database"}, "ground_state": {"method": "r²SCAN", "program": "dft", "energy_above_hull_meV_per_atom": 10, "magnetic_order": "ferrimagnetic", "kind_of_order_is_decided_in_this_method": false}, "notes_on_the_results": {"notes": ["The plasma frequency is 2.72 eV along c, 2.67 along b and 2.59 along a, with a root mean square of 2.66.", "The resistivity times λ is 13.1 × 10⁻¹⁶ Ω m² along b, 13.9 along a and 14.2 along c, with a harmonic mean of 13.7.", "The mean plasma frequency is 1.89 eV for the majority spin and 1.88 eV for the minority spin, which add in squares. In these sums the two spins have 0.53 and 0.70 states per eV and atom, with root-mean-square velocities of 1.87 and 1.63 × 10⁵ m/s. With one relaxation time, the current's spin polarisation is 0%.", "The remaining notes are on the crystal's structure and ground state.", "The magnetic order is undecided, since the lowest states are too close to rank with confidence. DFT often gives a metal weak moments that the real one lacks, so this one's may not be real."]}, "run_times": {"this_property": ["r²SCAN single point with band energies, 9 runs (16 atoms, 448 k-points, spin-polarised): from 83 s (bands at 69 k-points) to 3.3 min (bands at 420 k-points) on 16 vCPUs, summing to 22 min.", "BoltzTraP2, band interpolation and Boltzmann transport, 4 runs (16 atoms): from 5 s (33 bands, 69 irreducible k-points) to 17 s (35 bands, 1,100 irreducible k-points) on 4 vCPUs (AMD EPYC), summing to 35 s.", "Together these used 6.0 vCPU-hours."]}}